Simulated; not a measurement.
{"formula": "BaMg12Au6", "space_group": "R-3m", "property": "Bader charges", "method": {"name": "r²SCAN, with Bader's analysis of the density", "program": "our DFT code", "known_error": "In our tests on over 100 crystals, our DFT code's and VASP's mean charges of an element differed by 0.01 e in the median, and by about 0.3 e at most, in perchlorates, where our DFT code's match a calculation with all the electrons."}, "notes": ["Sites are numbered by element in the order of the structure's list, and are given only where an element's atoms differ by 0.05 e or more.", "A Bader charge is not an oxidation state: in a salt it's usually smaller, and in an alloy it also counts how the atoms share the space.", "Our own script averages the atoms' charges, and gives any maximum of the density on a bond between two like atoms of a non-metal or metalloid to those atoms.", "Electrons between the atoms, as in an electride, count as an atom's unless the density has a maximum there.", "The values leave out spin–orbit coupling."], "values": {"mean_charges_e": {"Ba": 1.28, "Mg": 1.42, "Au": -3.06}, "charges_of_unlike_sites_e": {"Mg1": 1.51, "Mg2": 1.33}, "mean_basin_volumes_Å3": {"Ba": 33.3, "Mg": 8.6, "Au": 48.2}}, "structure": {"cell": {"a": 12.332, "c": 9.698}, "sites": [["Ba", "3a", 0, 0, 0], ["Mg", "18g", 0.3762, 0, 0.5], ["Mg", "18h", 0.0905, 0.9095, 0.3517], ["Au", "18h", 0.146, 0.854, 0.607]], "relaxed_in": "r²SCAN", "starting_structure": "a calculated one from the Alexandria database"}, "ground_state": {"method": "r²SCAN", "program": "our DFT code", "energy_above_hull_meV_per_atom": 33, "magnetic_order": "none"}, "run_times": {"this_property": ["Our DFT code, r²SCAN single point with Bader charges (19 atoms, 208 k-points): 45 s on 16 vCPUs (Intel Xeon)."]}}